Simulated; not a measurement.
{"formula": "CaP2", "space_group": "P2_1/c", "property": "Seebeck coefficient against doping and temperature", "of": {"carriers": "electrons"}, "method": {"name": "Boltzmann equation at a constant relaxation time, on r²SCAN's bands with spin–orbit coupling", "program": "The DFT code and BoltzTraP2 26.3.1", "known_error": "In our only tests with gaps over 1 eV in r²SCAN, on three oxides and TiCoSb, whose gaps reach 2.2 eV, it fell short of all 14 measured coefficients, typically by a third."}, "notes": ["BoltzTraP2 interpolated the bands from 297 k-points that symmetry leaves distinct, and misses further points near the edges by about 3 meV.", "Each mass is that of one parabolic band with as many electrons and the same conductivity or Seebeck coefficient. Those are of the electrons alone, and count the undoped crystal's own among them.", "The values without an axis are for grains of all orientations side by side. In so low a symmetry the axes are the conductivity's principal ones, which are found anew at each doping and temperature.", "While one sign of carrier conducts, the coefficient depends on how the relaxation time changes with energy, and not on its length. The second set of values has scattering in proportion to the density of states, which in doped crystals missed measurements by more, nearly always falling short, and sometimes had the wrong sign.", "The highest power factor is sought among the dopings of 10¹⁷ to 10²¹ per cm³ that give the coefficient the carriers' own sign, and leave the Fermi level within 0.5 eV of the gap.", "Doping only moves the Fermi level in the static crystal's bands, which is crude at 10²¹ per cm³. Phonon drag and polarons are left out, and whether the crystal can be so doped or so heated isn't calculated."], "caution": "Some of these results are doubtful; see the notes after them.", "values": {"net_doping_per_cm3": [1e+18, 1e+19, 1e+20, 1e+21], "seebeck_coefficient_microvolt_per_K": {"300 K": [-550, -354, -175, -63], "600 K": [-662, -465, -273, -114], "900 K": [-641, -524, -330, -151]}, "seebeck_coefficient_with_scattering_by_density_of_states_microvolt_per_K": {"300 K": [-472, -278, -108, -28], "600 K": [-584, -386, -198, -60], "900 K": [-455, -448, -257, -92]}, "seebeck_coefficient_by_axis_microvolt_per_K": {"best conducting": {"300 K": [-540, -344, -169, -66], "600 K": [-661, -463, -273, -115], "900 K": [-627, -523, -328, -150]}, "second": {"300 K": [-564, -367, -184, -74], "600 K": [-674, -476, -284, -122], "900 K": [-685, -532, -337, -151]}, "third": {"300 K": [-557, -360, -175, -42], "600 K": [-653, -455, -262, -104], "900 K": [-613, -518, -324, -154]}}, "conductivity_over_relaxation_time_1e18_per_ohm_m_s": {"300 K": [0.034, 0.34, 3.1, 22], "600 K": [0.026, 0.26, 2.5, 21], "900 K": [0.024, 0.22, 2.2, 19]}, "conductivity_over_relaxation_time_by_axis_1e18_per_ohm_m_s": {"best conducting": {"300 K": [0.051, 0.5, 4.4, 32], "600 K": [0.037, 0.37, 3.6, 29], "900 K": [0.034, 0.31, 3.0, 26]}, "second": {"300 K": [0.027, 0.27, 2.5, 21], "600 K": [0.023, 0.23, 2.2, 20], "900 K": [0.021, 0.2, 2.0, 18]}, "third": {"300 K": [0.025, 0.25, 2.4, 15], "600 K": [0.019, 0.19, 1.8, 13], "900 K": [0.017, 0.15, 1.5, 12]}}, "undoped_seebeck_coefficient_microvolt_per_K": {"600 K": 77, "900 K": 26}, "undoped_seebeck_coefficient_with_scattering_by_density_of_states_microvolt_per_K": {"600 K": 532, "900 K": 362}, "undoped_seebeck_coefficient_by_axis_microvolt_per_K": {"best conducting": {"600 K": 194, "900 K": 104}, "second": {"600 K": 208, "900 K": 127}, "third": {"600 K": -426, "900 K": -293}}, "undoped_conductivity_over_relaxation_time_1e18_per_ohm_m_s": {"600 K": 0.00018, "900 K": 0.011}, "undoped_conductivity_over_relaxation_time_by_axis_1e18_per_ohm_m_s": {"best conducting": {"600 K": 0.00028, "900 K": 0.016}, "second": {"600 K": 0.00015, "900 K": 0.0084}, "third": {"600 K": 0.0001, "900 K": 0.0067}}, "undoped_carriers_of_each_sign_per_cm3": {"600 K": 3000000000000000.0, "900 K": 2.2e+17}, "fermi_level_above_the_conduction_band_bottom_eV": {"300 K": [-0.1, -0.04, 0.03, 0.17], "600 K": [-0.27, -0.15, -0.02, 0.15], "900 K": [-0.46, -0.28, -0.1, 0.12]}, "conductivity_mass_in_electron_masses": {"300 K": [0.82, 0.83, 0.92, 1.3], "600 K": [1.1, 1.1, 1.1, 1.4], "900 K": [1.3, 1.3, 1.3, 1.5]}, "seebeck_mass_in_electron_masses": {"300 K": [1.6, 1.6, 1.7, 2.2], "600 K": [1.9, 1.9, 1.9, 2.1], "900 K": [2.0, 2.0, 2.0, 2.1]}, "highest_power_factor_over_relaxation_time_1e10_W_per_m_K2_s": {"300 K": 10, "600 K": 28, "900 K": 43}, "doping_at_that_power_factor_per_cm3": {"300 K": 3e+20, "600 K": 6e+20, "900 K": 9e+20}, "seebeck_coefficient_at_that_power_factor_microvolt_per_K": {"300 K": -108, "600 K": -142, "900 K": -162}, "gap_of_these_bands_eV": 1.09}, "structure": {"cell": {"a": 5.895, "b": 11.537, "c": 7.35, "beta": 127.43}, "sites": [["Ca", "2a", 0, 0, 0], ["Ca", "4e", 0.3135, 0.1687, 0.6988], ["P", "4e", 0.1413, 0.6832, 0.3182], ["P", "4e", 0.2575, 0.6336, 0.9072], ["P", "4e", 0.4306, 0.5973, 0.2666]], "relaxed_in": "r²SCAN", "starting_structure": "a guess, made by putting other elements into another crystal's structure, and relaxing or resizing it with learned potentials"}, "ground_state": {"method": "r²SCAN", "program": "dft", "energy_above_hull_meV_per_atom": 45, "magnetic_order": "none"}, "notes_on_the_results": {"notes": ["The undoped crystal's own electrons and holes change the coefficient by 10 μV/K or more up to 10¹⁸ per cm³ at 900 K, and the second set's often at heavier doping and lower temperature too. Those values hang on the gap, and on giving electrons and holes the same relaxation time. r²SCAN usually makes a gap too narrow. HSE06 gives these bands a gap of 1.52 eV.", "The bands have a gap of 1.09 eV, against a gap of 1.09 eV without spin–orbit coupling.", "Within 0.3 eV of their bottom, the conduction bands have minima at Γ (one valley), at a point near k = (0.15, 0, −0.22) (2 valleys, 0.01 eV higher) and at Γ (one valley, 0.08 eV higher). Here k is in the reciprocal axes of the conventional cell. Valleys with a barrier of under 15 meV between them count as one.", "The undoped values hang on the gap, and the coefficient above all on the assumption that electrons and holes have the same relaxation time. At 600 K they hold only for a perfect crystal, since a real one's defects can outnumber so few carriers. At 600 K the coefficient can be tens of μV/K off, since the sums count no state over 18 kT from the Fermi level. At 300 K the gap is too wide for the sums to give them.", "The remaining notes are on the crystal's structure and ground state.", "Learned potentials relaxed some other structures of this formula and put them higher, and DFT didn't calculate them, so one may still be lower.", "At its size, the gap in r²SCAN is typically 20 to 40% too narrow, by our tests, and can be under half the real one."]}, "run_times": {"this_property": ["r²SCAN+SOC single point with band energies, 3 runs (18 atoms, 24 k-points): from 36 s (bands at 39 k-points) to 2.0 min (bands at 175 k-points) on 16 vCPUs (Intel Xeon), summing to 4.3 min.", "BoltzTraP2, band interpolation and Boltzmann transport (18 atoms, 14 bands, 297 irreducible k-points): 6 s on 4 vCPUs (AMD EPYC).", "BoltzTraP2, band interpolation and search for valleys (18 atoms, 14 bands, 297 irreducible k-points): 4 s on 4 vCPUs (AMD EPYC).", "Together these used 70 vCPU-minutes."]}}